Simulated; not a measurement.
{"formula": "CuPdO2", "space_group": "Pmna", "property": "electric field gradients and quadrupole couplings", "method": {"name": "r²SCAN+U (U = 3 eV on Cu)", "program": "dft", "known_error": "In our tests on 74 crystals, none a known magnet or with a U, 83 quadrupole couplings lay typically 10% from the measured ones, but small ones can be far off, and in four salts with nearly degenerate d orbitals Fe's Mössbauer splittings were mostly 1.6 to 3 times too large."}, "notes": ["The gradients are for atoms at rest. Vzz is the tensor's principal value of largest size. A coupling is the size of eQVzz/h, for the isotope's tabulated quadrupole moment Q (Stone, IAEA, INDC(NDS)-0833, 2021).", "The gradients are those of the magnetic state, whose order, uneven filling of the orbitals or slight distortion can give a site a gradient or an asymmetry that the structure's symmetry forbids. Where it makes a site's atoms differ, the largest is given. An NQR line leaves out the hyperfine field of that order, which would split it.", "The remaining notes are on the crystal's structure and ground state.", "In our tests on ten oxides and oxychlorides of divalent Cu, the gap in r²SCAN with a U missed measured ones by 0.4 eV on average, and was from 1.0 too narrow to 0.4 too wide.", "r²SCAN+U can choose the wrong magnetic order, or give one to a crystal that really has none.", "Where Cu is beyond divalent, the gap and the moments can be false: r²SCAN with a U gave both to LaCuO₃, whose films are paramagnetic metals (Wang et al., arXiv:2504.07369, 2025)."], "caution": "The crystal's structure or ground state is in some doubt; see the notes after the results.", "values": {"sites": {"Cu": {"Vzz_1e21_V_per_m2": -8.24, "asymmetry": 0.18, "Vzz_axis": "at 88° to its shortest bond (to O)", "isotope": "63Cu", "quadrupole_coupling_size_MHz": 43.8, "highest_NQR_line_MHz": 22.0}, "Pd": {"Vzz_1e21_V_per_m2": null}, "O": {"Vzz_1e21_V_per_m2": 2.9, "asymmetry": 0.48, "isotope": "17O", "quadrupole_coupling_size_MHz": 1.8, "highest_NQR_line_MHz": 0.518}}}, "structure": {"cell": {"a": 5.258, "b": 4.183, "c": 4.219}, "sites": [["Cu", "2a", 0, 0, 0], ["Pd", "2c", 0.5, 0.5, 0], ["O", "4g", 0.25, 0.2359, 0.25]], "relaxed_in": "r²SCAN+U (U = 3 eV on Cu)", "starting_structure": "a calculated one from the Materials Project"}, "ground_state": {"method": "r²SCAN+U", "program": "dft", "energy_above_hull_meV_per_atom": 0, "magnetic_order": "antiferromagnetic"}, "notes_on_the_results": {"notes": ["In 10²¹ V/m², Vzz comes out as −7.97 (asymmetry 0.50) at Pd. That isn't given as a value, since it's what is left of large parts that cancel, on which our codes have disagreed.", "By Löwdin's projections, Cu's d orbitals hold 9.31 electrons, and dxy + dx²−y² − (dxz + dyz)/2 − dz² is −0.58, with z along the axis of Vzz. These counts move charge from anions to cations, so they compare only between sites with like neighbours, and to about 0.03 electron. A positive imbalance makes Vzz more positive, but uneven p orbitals, which aren't counted, often outweigh it.", "The remaining notes are on the crystal's structure and ground state.", "The electrons with a U may settle in several states, and this is the lowest that a search found in this cell."]}, "run_times": {"this_property": ["r²SCAN+U single point with electric field gradients (16 atoms, 210 k-points, spin-polarised): 18 s on 16 vCPUs (AMD EPYC).", "r²SCAN+U single point (16 atoms, 210 k-points, spin-polarised): 18 s on 16 vCPUs (AMD EPYC).", "Together these used 9.6 vCPU-minutes."]}}